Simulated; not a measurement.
{"formula": "Cs2CeFe2O6", "space_group": "R-3m", "property": "relaxed structure and formation energy", "method": {"name": "r²SCAN+U (U = 1 eV on Ce and 2.5 eV on Fe)", "program": "dft", "known_error": "On oxides and halides of Ce and uranium in our tests, it missed measured formation enthalpies by 0.04 eV per atom on average."}, "notes": ["The hull is built from a list of measured and predicted phases of these elements, in the same method. Most of those were relaxed by a learned potential and then loosely by DFT, which in a few left the potential's cell as it was.", "The energies of the metals with a U, and of O₂, F₂ and Cl₂, each have a shift that is fitted to measured formation enthalpies.", "The formation energy is relative to bcc Cs, Ce's fitted energy, Fe's fitted energy and O₂'s fitted energy.", "Our list of phases has no other structure of this formula, so none was compared.", "Its gap is called direct or indirect in the zone of the magnetic cell, which is twice as large as the crystal's primitive cell and folds its bands.", "In our tests on oxides, the gap in r²SCAN with a U missed measured ones by 0.5 eV on average, and was about as often too wide as too narrow.", "r²SCAN+U can choose the wrong magnetic order, or give one to a crystal that really has none."], "values": {"formation_energy_eV_per_atom": -2.069, "energy_above_hull_meV_per_atom": 253, "band_gap_eV": 1.65, "gap_is_direct": false, "least_direct_gap_eV": 1.68, "density_g_per_cm3": 4.76, "volume_Å3_per_atom": 19.47, "magnetic_order": "antiferromagnetic", "kind_of_order_is_decided_in_this_method": true, "net_moment_μB_per_formula_unit": 0.0, "dimensions_of_bonding": 3, "is_polar": false, "nearest_neighbours_Å": {"Fe–O": 1.8, "Ce–O": 2.26, "Cs–O": 3.19}, "neighbours": {"Cs": "9 O (3 at 3.19 and 6 at 3.28 Å)", "Ce": "6 O at 2.26 Å [CeO₆ octahedron]", "Fe": "3 O at 1.80 Å [FeO₃ trigonal plane]", "O": "1 Fe at 1.80 Å, 1 Ce at 2.26 Å and 3 Cs (1 at 3.19 and 2 at 3.28 Å)"}, "shortest_distances_of_other_pairs_Å": {"Cs–Fe": 3.67, "Fe–Fe": 3.7, "Ce–Fe": 3.84, "Cs–Cs": 3.96, "Cs–Ce": 3.99}, "lowest_mixture_of_other_formulas": [{"formula": "CsFeO2", "space_group": "Pbca", "share_of_atoms": 0.727, "formation_energy_eV_per_atom": -1.78, "structure_is_from": "the Materials Project"}, {"formula": "CeO2", "space_group": "Fm-3m", "share_of_atoms": 0.273, "formation_energy_eV_per_atom": -3.768, "structure_is_from": "the Materials Project"}], "energy_above_that_mixture_meV_per_atom": 253}, "structure": {"cell": {"a": 6.244, "c": 19.031}, "sites": [["Cs", "6c", 0, 0, 0.2098], ["Ce", "3a", 0, 0, 0], ["Fe", "6c", 0, 0, 0.4028], ["O", "18h", 0.1667, 0.8333, 0.5952]], "relaxed_in": "r²SCAN+U (U = 1 eV on Ce and 2.5 eV on Fe)", "before_relaxation": {"source": "a calculated one from the Alexandria database", "space_group": "R-3m", "cell": {"a": 6.287, "c": 18.131}, "sites": [["Cs", "6c", 0, 0, 0.2205], ["Ce", "3a", 0, 0, 0], ["Fe", "6c", 0, 0, 0.4222], ["O", "18h", 0.1658, 0.8342, 0.5924]]}}, "notes_on_the_results": {"notes": ["DFT reaches this structure both by itself and after a learned potential has taken the relaxation's first steps. No distortion of lower symmetry was looked for, except any that an order of spins or orbitals brings, so the crystal may be unstable against one.", "Through its 6 O, Ce shares corners with 6 Fe. Through its 3 O, Fe shares corners with 3 Ce. That count leaves out Cs.", "Occupations of the f and d shells' natural orbitals, out of 1 for each spin, with U = 1 eV on Ce and 2.5 eV on Fe: Ce, majority 0.13, 0.12, 0.09, 0.05, 0.04 × 2, 0.00 and minority 0.12, 0.09 × 2, 0.04 × 2, 0.03, 0.00; Fe, majority 1.00 × 2, 0.99 × 2, 0.97 and minority 0.27 × 2, 0.18 × 2, 0.08."]}, "run_times": {"relaxation_and_ground_state": ["The learned potential PET-OMat, first guess at the structure, which DFT may not use (11 atoms): 11 s on 4 vCPUs (AMD EPYC).", "r²SCAN+U single point, 10 runs: from 13 s (11 atoms, 50 k-points, spin-polarised) to 64 s (11 atoms, 200 k-points, spin-polarised) on 4 vCPUs, summing to 5.4 min.", "r²SCAN+U single point, 5 runs (22 atoms, spin-polarised): from 11 s (32 k-points, light settings) to 98 s (100 k-points) on 16 vCPUs, summing to 3.5 min.", "r²SCAN+U relaxation (11 atoms, 50 k-points, spin-polarised, 6 steps): 2.1 min on 4 vCPUs (Intel Xeon).", "r²SCAN+U relaxation (11 atoms, 4×4×4 k-mesh, spin-polarised, 6 steps): 43 s on 16 vCPUs (Intel Xeon).", "r²SCAN+U single point with band energies, 2 runs (22 atoms, 100 k-points, spin-polarised): 68 s (bands at 25 k-points) and 89 s (bands at 65 k-points) on 16 vCPUs (Intel Xeon).", "Together these used 2.3 vCPU-hours."]}}